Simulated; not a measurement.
{"formula": "TlCl", "space_group": "Pm-3m", "property": "the optical frequencies, with the atoms that move in each", "method": {"name": "lattice dynamics at Γ, starting from the crystal as relaxed in optB88-vdW", "program": "VASP 6.6.1", "run_in": "optB88-vdW", "as_run": ["VASP calculated the vibrations at Γ from displacements in optB88-vdW, for the relaxed crystal."], "in_general": "The harmonic frequencies at the zone centre of the primitive cell are calculated in the ground state's own method and magnetic order, for a metal or an insulator. They leave out the longitudinal shift, anharmonicity and the rest of the zone, so they can't show that a crystal is stable. Against 15 or more crystals' measurements, r²SCAN's and HSE06's highest frequency was typically 2 or 3% off, more if soft. Our DFT code gives the force constants, or VASP the forces on displaced atoms, from which our own scripts take them. The scripts impose the crystal's symmetry and the acoustic sum rule, and find the modes."}, "notes": ["VASP calculated the vibrations at Γ from displacements in optB88-vdW, for the relaxed crystal."], "structure": {"cell": {"a": 3.841}, "sites": [["Tl", "1a", 0, 0, 0], ["Cl", "1b", 0.5, 0.5, 0.5]], "relaxed_in": "optB88-vdW", "starting_structure": "a measured one from the Crystallography Open Database"}, "values": {"lowest_optical_vibration_at_Γ_in_cm⁻¹": 57, "highest_vibration_at_Γ_without_the_longitudinal_shift_in_cm⁻¹": 57}, "notes_on_the_results": {"notes": ["Optical vibrations at Γ in cm⁻¹: 57 (×3). Its kinetic energy is 85% Cl and 15% Tl. In a polar crystal these are the transverse frequencies.", "Each element's frequency in cm⁻¹, if one of its atoms moved in every primitive cell, all in step, with the other atoms held, as a root mean square over sites and directions: Tl 22 and Cl 52. That leaves out the forces between an atom and its own copies, the nearest 3.8 Å away, so an atom that moved alone could be far faster. The root mean square of all the frequencies at Γ, with the three acoustic ones as zero, is 40 cm⁻¹."]}, "run_times": {"this_calculation": ["VASP, optB88-vdW forces in one displaced cell for Γ phonons, 2 runs (2 atoms, 256 k-points): 24 to 28 s each on 16 vCPUs."]}}